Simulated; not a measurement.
{"formula": "YIrAl4", "space_group": "Cmcm", "property": "electric field gradients and quadrupole couplings", "method": {"name": "r²SCAN", "program": "dft", "known_error": "These runs use's own PAW data, which differ from the ground state's."}, "notes": ["The gradients are for atoms at rest. Vzz is the tensor's principal value of largest size. A coupling is the size of eQVzz/h, for the isotope's tabulated quadrupole moment Q (Stone, IAEA, INDC(NDS)-0833, 2021). A site's number counts its element's sites in the structure's order.", "Spin–orbit coupling is left out, which can move the gradients at and beside Ir. In our tests it moved some heavy elements' by next to nothing, and Bi's in Bi₂Se₃ by over half."], "caution": "Some of these results are doubtful; see the notes after them.", "values": {"sites": {"Y": {"Vzz_1e21_V_per_m2": 6.34, "asymmetry": 0.19}, "Ir": {"Vzz_1e21_V_per_m2": 11.8, "asymmetry": 0.45, "Vzz_axis": "along c", "isotope": "191Ir", "quadrupole_coupling_size_MHz": 233, "highest_NQR_line_MHz": 120}, "Al1": {"Vzz_1e21_V_per_m2": 2.03, "asymmetry": 0.95, "isotope": "27Al", "quadrupole_coupling_size_MHz": 7.21, "highest_NQR_line_MHz": 1.92}, "Al2": {"Vzz_1e21_V_per_m2": -4.95, "asymmetry": 0.02, "isotope": "27Al", "quadrupole_coupling_size_MHz": 17.5, "highest_NQR_line_MHz": 5.26}, "Al3": {"Vzz_1e21_V_per_m2": 2.71, "asymmetry": 0.42, "isotope": "27Al", "quadrupole_coupling_size_MHz": 9.59, "highest_NQR_line_MHz": 2.79}}}, "structure": {"cell": {"a": 4.157, "b": 15.74, "c": 6.688}, "sites": [["Y", "4c", 0, 0.38, 0.25], ["Ir", "4c", 0, 0.7238, 0.25], ["Al", "4a", 0, 0, 0], ["Al", "4c", 0, 0.5709, 0.25], ["Al", "8f", 0, 0.1867, 0.0528]], "relaxed_in": "r²SCAN", "starting_structure": "a calculated one from the Alexandria database"}, "ground_state": {"method": "r²SCAN", "program": "dft", "energy_above_hull_meV_per_atom": 102, "magnetic_order": "none"}, "notes_on_the_results": {"notes": ["By Löwdin's projections in the DFT code, Ir's d orbitals hold 8.26 electrons, and dxy + dx²−y² − (dxz + dyz)/2 − dz² is −0.01, with z along the axis of Vzz. These counts move charge from anions to cations, so they compare only between sites with like neighbours, and to about 0.03 electron. A positive imbalance makes Vzz more positive, but uneven p orbitals, which aren't counted, often outweigh it.", "The gradient at Ir is less sure than the known error says.", "At Y, Al1, Al2 and Al3, a coarser mesh of k-points may change the gradient by up to a quarter, or by 0.04 × 10²¹ V/m² where it is small.", "Where the asymmetry is near 1, Vzz's sign and axis say little."]}, "run_times": {"this_property": ["r²SCAN single point with electric field gradients (12 atoms, 900 k-points): 49 s on 4 vCPUs (Intel Xeon).", "r²SCAN single point with electric field gradients on a coarser k-mesh as a check (12 atoms, 384 k-points): 30 s on 4 vCPUs (Intel Xeon).", "r²SCAN single point (12 atoms, 384 k-points): 26 s on 4 vCPUs (AMD EPYC).", "Together these used 7.0 vCPU-minutes."]}}